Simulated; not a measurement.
{"formula": "CoAs2Te2O10", "space_group": "P-1", "property": "magnetic ground state among collinear orders", "method": {"name": "r²SCAN+U (U = 2.3 eV on Co)", "program": "dft", "known_error": "On oxides and halides with a U in our tests, it told rightly whether a magnet has a net moment or is an antiferromagnet in 158 of 184, missed measured ordered moments by 0.3 μB on average, and gave an order to 10 of 11 that really have none. Its competing phases and elements may have used any of our builds. Put on one zero, their energies agreed within 0.13 meV per atom in nine of ten, but about one magnetic run in fifty ended in another state."}, "notes": ["The moments are spins alone, and a site's is that within a sphere whose radius is about 0.4 of its atom's shortest bond.", "A label such as O4 counts that element's sites, in the structure's order.", "The values with spin–orbit coupling rest on a further run, with no atom moved and the spins started along c. All the others leave it out.", "In our tests on oxides, the gap in r²SCAN with a U missed measured ones by 0.5 eV on average, and was about as often too wide as too narrow."], "caution": "Some of these results are doubtful; see the notes after them.", "values": {"magnetic_order": "antiferromagnetic", "kind_of_order_is_decided_in_this_method": true, "net_moment_μB_per_formula_unit": 0.0, "site_moments_μB": {"Co": [2.59, -2.59], "O4": [0.03, -0.03]}, "with_spin_orbit": {"sizes_of_spin_moments_μB": {"Co": 2.59}}, "without_it_on_the_same_k_points": {"sizes_of_spin_moments_μB": {"Co": 2.59}}, "list_of_orders": [{"order": "the ground state's order (spins opposed in none of the Co–Co pairs at 4.76 Å, all at 6.27 Å and all at 6.30 Å)", "energy_meV_per_magnetic_atom": -5.6}, {"order": "spins opposed in all of the Co–Co pairs at 4.76 Å, none at 6.27 Å and all at 6.30 Å", "energy_meV_per_magnetic_atom": -5.3}, {"order": "spins opposed in none of the Co–Co pairs at 4.76 Å, none at 6.27 Å and all at 6.30 Å", "energy_meV_per_magnetic_atom": -4.6}, {"order": "spins opposed in all of the Co–Co pairs at 4.76 Å, all at 6.27 Å and all at 6.30 Å", "energy_meV_per_magnetic_atom": -4.5}, {"order": "parallel spins", "energy_meV_per_magnetic_atom": 0}]}, "structure": {"cell": {"a": 4.759, "b": 6.27, "c": 6.301, "alpha": 88.6, "beta": 68.58, "gamma": 74.76}, "sites": [["Co", "1a", 0, 0, 0], ["As", "2i", 0.3369, 0.8881, 0.3994], ["Te", "2i", 0.262, 0.4106, 0.1947], ["O", "2i", 0.0144, 0.0299, 0.3116], ["O", "2i", 0.2645, 0.62, 0.4171], ["O", "2i", 0.2899, 0.6508, 0.9597], ["O", "2i", 0.358, 0.1673, 0.8693], ["O", "2i", 0.4067, 0.1727, 0.4303]], "relaxed_in": "r²SCAN+U (U = 2.3 eV on Co)", "starting_structure": "a calculated one from the Open Quantum Materials Database"}, "ground_state": {"method": "r²SCAN+U", "program": "dft", "energy_above_hull_meV_per_atom": 62}, "notes_on_the_results": {"notes": ["By their coarse meshes of k-points, the list's energies can be several meV off.", "Spins are parallel out to 4.76 Å, and opposed in all of the Co–Co pairs at 6.27 Å and in all at 6.30 Å. The spins form alternating (0 1 −1) layers, 4.4 Å apart.", "This is the lowest state found from nine collinear starts. The list's distances and energies, per Co, are from rougher runs with fewer k-points, on the structure relaxed from parallel spins. With the full k-points, and relaxed only where that promised a gain, this state lies 5.6 meV per Co below parallel spins. Relaxing this order promised next to no gain, so its structure is the one to which the parallel start relaxed. The list leaves out further states, from −1.1 up.", "The electrons with a U may settle in several states, and this is the lowest that a search found in this cell."]}}